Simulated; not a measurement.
{"formula": "In3GaP4", "space_group": "P-43m", "property": "pair of antisites", "of": {"defect": "Ga and In on each other's sites", "charge": 0}, "method": {"name": "r²SCAN supercell, relaxed in a fixed cell", "program": "dft", "known_error": "It wasn't checked against measurement; in seven tests a larger cell changed it by up to 0.34 eV, and may change it by more where the two atoms aren't neighbours or leave their sites."}, "notes": ["Two nearby atoms of unlike elements, from among Ga and In, were exchanged in a supercell of 64 atoms that repeats every 11.6 Å, and all atoms were relaxed in the fixed cell.", "Only the neutral defect was calculated, though in a crystal with a gap a charged one may cost less.", "The remaining notes are on the crystal's structure and ground state.", "The gap in r²SCAN is typically 20 to 30% too narrow, by our tests."], "structure": {"cell": {"a": 5.792}, "sites": [["In", "3c", 0, 0.5, 0.5], ["Ga", "1a", 0, 0, 0], ["P", "4e", 0.2388, 0.2388, 0.2388]], "relaxed_in": "r²SCAN", "starting_structure": "a calculated one from the Alexandria database"}, "values": {"energy_to_exchange_two_nearby_atoms_eV": -0.06}, "ground_state": {"method": "r²SCAN", "program": "dft", "energy_above_hull_meV_per_atom": 19, "magnetic_order": "none"}, "notes_on_the_results": {"notes": ["The pair is Ga–In (4.10 Å), whose exchange takes −0.06 eV. Since that is below zero, the crystal is lower with some atoms exchanged than in this order.", "The mean distance to the atoms that were nearest to each site goes from 2.40 to 2.55 Å with In on Ga's site (4 P) and from 2.55 to 2.39 Å with Ga on In's site (4 P).", "The crystal's gap in r²SCAN is 1.22 eV, and the swap leaves no level deep in it, and no free electrons or holes.", "A learned potential (PET-OMat) gave DFT its first guess, and found no other low minimum by pushing the atoms around this pair, leaving aside any in which it goes back."]}, "run_times": {"this_property": ["The learned potential PET-OMat, relaxations of a supercell with an antisite pair (64 atoms, 1 defect position): 39 s on 16 vCPUs (AMD EPYC).", "r²SCAN relaxation in a fixed cell, 2 runs (64 atoms, 4 k-points, 4 steps): 18 to 20 s each on 16 vCPUs (AMD EPYC).", "r²SCAN single point, 3 runs (64 atoms): from 20 s (4 k-points, spin-polarised) to 47 s (3×3×3 k-mesh) on 16 vCPUs (AMD EPYC), summing to 91 s.", "r²SCAN single point, 2 runs (8 atoms): 5 s (32 k-points) and 9 s (6×6×6 k-mesh) on 4 vCPUs (AMD EPYC).", "Together these used 46 vCPU-minutes.", "Its runs, timed or not, include those on the perfect crystal."]}}